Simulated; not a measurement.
{"formula": "HoAl3", "space_group": "Pm-3m", "property": "Seebeck coefficient against doping and temperature", "of": {"carriers": "electrons"}, "method": {"name": "Boltzmann equation at a constant relaxation time, on HSE06's bands without spin–orbit coupling, as our own script fitted them to its levels and r²SCAN's", "program": "Our DFT code and BoltzTraP2 26.3.1", "known_error": "In our tests on five undoped semimetals at 300 K, it had the wrong sign in two, and missed the measured coefficients by 8 to 79 μV/K, while it gave another, Fe₂VAl, a false gap of about 1 eV. In later tests with our DFT code on ScAs and WSi₂, whose bands overlap by over 1 eV, it had the right signs, and missed their small coefficients by up to 7 μV/K. Our only test on a doped crystal whose bands overlap by over 0.1 eV in r²SCAN was Cu₃SbSe₄, which is really a semiconductor, and there it missed measured coefficients by up to 370 μV/K. Those tests were with spin–orbit coupling."}, "notes": ["Each mass is that of one parabolic band with as many electrons and the same conductivity or Seebeck coefficient. Those are of the electrons alone, and count the undoped crystal's own among them. The Seebeck mass is null where no such band was found.", "While one sign of carrier conducts, the coefficient depends on how the relaxation time changes with energy, and not on its length. The second set of values has scattering in proportion to the density of states, which in doped crystals missed measurements by more, nearly always falling short, and sometimes had the wrong sign. Among undoped semimetals it had the measured sign in CoSi, NbP, NbAs, TaAs and ScAs, but on r²SCAN's bands not in Fe₂VAl.", "Doping only moves the Fermi level in the static crystal's bands, which is crude at 10²¹ per cm³. Phonon drag and polarons are left out, and whether the crystal can be so doped or so heated isn't calculated.", "The remaining notes are on the crystal's structure and ground state.", "A real form can lie above another if it is made at high pressure or temperature. DFT can also misrank two forms, as r²SCAN puts rutile above anatase, and hcp Co above bcc.", "Ho is calculated as trivalent, with its 4f electrons held in the core, so their moment and levels are left out. Its PAW file is pslibrary's, regenerated with an added f projector that was set by agreement with VASP."], "caution": "Some of these results are doubtful; see the notes after them.", "structure": {"cell": {"a": 4.219}, "sites": [["Ho", "1a", 0, 0, 0], ["Al", "3c", 0, 0.5, 0.5]], "relaxed_in": "r²SCAN", "starting_structure": "a calculated one from the Materials Project"}, "values": {"net_doping_per_cm3": [1e+18, 1e+19, 1e+20, 1e+21], "seebeck_coefficient_microvolt_per_K": {"300 K": [0, 0, 1, 0], "600 K": [0, 0, 0, 0], "900 K": [-1, -1, -1, 0]}, "seebeck_coefficient_with_scattering_by_density_of_states_microvolt_per_K": {"300 K": [3, 3, 3, 6], "600 K": [3, 3, 4, 6], "900 K": [3, 3, 3, 5]}, "conductivity_over_relaxation_time_1e18_per_ohm_m_s": {"300 K": [820, 820, 820, 810], "600 K": [820, 820, 820, 810], "900 K": [810, 810, 810, 820]}, "undoped_seebeck_coefficient_microvolt_per_K": {"300 K": 0, "600 K": 0, "900 K": -1}, "undoped_seebeck_coefficient_with_scattering_by_density_of_states_microvolt_per_K": {"300 K": 3, "600 K": 3, "900 K": 3}, "undoped_conductivity_over_relaxation_time_1e18_per_ohm_m_s": {"300 K": 820, "600 K": 820, "900 K": 810}, "undoped_carriers_of_each_sign_per_cm3": {"300 K": 5.6e+21, "600 K": 5.6e+21, "900 K": 5.6e+21}, "fermi_level_above_the_conduction_band_bottom_eV": {"300 K": [2.77, 2.78, 2.78, 2.85], "600 K": [2.77, 2.77, 2.78, 2.85], "900 K": [2.77, 2.77, 2.78, 2.85]}, "conductivity_mass_in_electron_masses": {"300 K": [0.41, 0.41, 0.41, 0.41], "600 K": [0.41, 0.41, 0.41, 0.41], "900 K": [0.4, 0.4, 0.4, 0.4]}, "seebeck_mass_in_electron_masses": {"300 K": [null, null, null, 0.59], "600 K": [0.41, 0.41, 0.42, 0.57], "900 K": [0.49, 0.49, 0.5, 0.63]}, "highest_power_factor_over_relaxation_time_1e10_W_per_m_K2_s": {"900 K": 0.023}, "doping_at_that_power_factor_per_cm3": {"900 K": 1e+17}, "seebeck_coefficient_at_that_power_factor_microvolt_per_K": {"900 K": -1}, "overlap_of_these_bands_eV": 3.68}, "ground_state": {"method": "r²SCAN", "program": "our DFT code", "energy_above_hull_meV_per_atom": 7, "magnetic_order_without_4f_moments": "none"}, "notes_on_the_results": {"notes": ["The bands are r²SCAN's, corrected by a fit to HSE06's own levels at 98 k-points. Near the edges the fit misses a point that is left out of it by about 21 meV, on average.", "The bands have an overlap of 3.68 eV, against an overlap of 3.35 eV in r²SCAN. A narrow gap or an overlap can change much with the method, and these results with it. The 4f electrons of Ho are held in the core. That leaves out their moments, which would scatter the carriers, and their levels, which may lie in the gap and trap them.", "Within 0.3 eV of their bottom, the conduction bands have minima at R (one valley) and at a point near k = (0.44, 0.44, 0.44) (8 valleys, 0.02 eV higher). Here k is in the reciprocal axes of the conventional cell. Valleys with a barrier of under 15 meV between them count as one.", "These bands leave out spin–orbit coupling, which our DFT code can't give with the PAW files that we made to hold 4f in the core. It would change the coefficient wherever it splits or moves a band's edge. In VASP's r²SCAN, the bands have an overlap of 3.18 eV with it, and an overlap of 3.38 eV without.", "BoltzTraP2 interpolated the bands from 662 k-points that symmetry leaves distinct, and misses further points in and around the overlap by about 12 meV.", "If the real crystal has a gap, even HSE06 may leave it too narrow or closed, since the structure was relaxed without one, which can move the bonds that set it.", "The undoped crystal's own electrons and holes change the coefficient by 10 μV/K or more up to 10²¹ per cm³ at 300 K, up to 10²¹ at 600 K and up to 10²¹ at 900 K, and the second set's often at heavier doping and lower temperature too. Those values, of which some even have their sign reversed, hang on the overlap, and on giving electrons and holes the same relaxation time.", "The undoped values hang on the overlap, and the coefficient above all on the assumption that electrons and holes have the same relaxation time. At 900 K the two sets disagree even in its sign, so the bands alone don't settle it.", "The highest power factor is sought among the dopings of 10¹⁷ to 10²¹ per cm³ that give the coefficient the carriers' own sign, and leave the Fermi level within 0.5 eV of the overlap. At 900 K it is still rising at one of those limits. At 300 and 600 K there is no such doping. At 900 K its coefficient is under 100 μV/K in size, so the carriers' own conduction of heat would leave a poor thermoelectric.", "The remaining notes are on the crystal's structure and ground state.", "The crystal lies 7 meV per atom above another structure of this formula, one from the Materials Project in space group R-3m."]}, "run_times": {"this_property": ["Our DFT code, r²SCAN single point with band energies, 8 runs (4 atoms, 686 k-points): from 6 s (bands at 4 k-points) to 10 s (bands at 252 k-points) on 4 vCPUs (Intel Xeon), summing to 63 s.", "Gaussian-process model of a hybrid's correction to the bands, 5 runs: 1 to 2 s each on 4 vCPUs (AMD EPYC), summing to 9 s.", "Our DFT code, HSE06 single point with band energies, 4 runs (4 atoms, 5×5×5 k-mesh, light settings): from 36 s to 2.9 min (both of those: bands at 20 k-points) on 16 vCPUs, summing to 6.0 min.", "BoltzTraP2, band interpolation and Boltzmann transport (4 atoms, 9 bands, 662 irreducible k-points): 28 s on 4 vCPUs (AMD EPYC).", "BoltzTraP2, band interpolation and search for valleys (4 atoms, 9 bands, 662 irreducible k-points): 23 s on 4 vCPUs (AMD EPYC).", "Together these used 1.7 vCPU-hours."]}}